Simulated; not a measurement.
{"formula": "TbNi4As2", "space_group": "P4_2/mnm", "property": "optical response and colour of a metal", "method": {"name": "r²SCAN", "program": "our DFT code", "known_error": "In our tests on 21 metals, its reflectance near 633 nm missed the measured one by 4 percentage points in the median, but by 19 to 28 in copper, TiN and AuAl₂, and in an earlier test by 38 in VN."}, "notes": ["The spectrum is that of independent particles, without local fields or spin–orbit coupling. The free electrons' damping isn't calculated, but taken as 0.1 eV. The transitions between bands are smeared by 0.1 eV, and their lifetimes, which would smooth peaks and dips, are left out.", "A reflectance is a flat surface's at normal incidence, and the colour is that of its mirror reflection in daylight. They and ε are means over polarisations. The film is free-standing and has that mean ε, and the sunlight is AM1.5G. The sphere is far smaller than the wavelength, and a value for a range is a mean over photon energy.", "The 4f electrons of Tb are held in the core, so every transition from or to them is missing.", "The lowest plasmon is taken as the first energy at which ε₁ rises through zero with an ε₂ under 2, or under 5 if that zero is sharp. The strongest peak of energy loss can lie far higher. Over 8 eV ε₁ often grazes zero, so the plasmon can be many eV wide, and another zero could have counted. Its energy hasn't been tested against measurement.", "The remaining notes are on the crystal's structure and ground state.", "Tb is calculated as trivalent, with its 4f electrons held in the core, so their moment and levels are left out. Its PAW file is pslibrary's, regenerated with an added f projector that was set by agreement with VASP."], "values": {"unscreened_plasma_energy_of_free_electrons_eV": 2.93, "least_unscreened_plasma_energy_over_polarisations_eV": 2.55, "polarisation_of_plasmon_and_onset": "along c", "lowest_plasmon_eV": 18.56, "interband_onset_eV": null, "reflectance_percent": {"450 nm": 43, "550 nm": 47, "633 nm": 53, "650 nm": 53}, "permittivity_at_633_nm": {"ε1": -2.3, "ε2": 15}, "interband_ε2": {"0.5 eV": 93, "0.75 eV": 54, "1 eV": 27, "1.25 eV": 24, "1.5 eV": 19, "2 eV": 14, "3 eV": 9.6, "5 eV": 9.0}, "plasmonic_quality_−ε1/ε2_at_633_nm": 0.15, "colour_CIELAB": {"L*": 74, "a*": 3, "b*": 5, "C*": 6}, "sunlight_absorbed_by_an_opaque_piece_percent": 44, "daylight_through_a_10_nm_film_percent": 34, "width_of_hyperbolic_range_eV": 0.0, "absorption_of_a_small_sphere_in_water_um2_per_um3": {"400 to 700 nm": 20, "700 to 1350 nm": 6.6}, "mean_interband_ε2_from_800_to_2500_nm": 39}, "structure": {"cell": {"a": 7.218, "c": 3.733}, "sites": [["Tb", "2a", 0, 0, 0], ["Ni", "8i", 0.1534, 0.5875, 0], ["As", "4f", 0.2814, 0.2814, 0]], "relaxed_in": "r²SCAN", "starting_structure": "a calculated one from the Materials Project"}, "ground_state": {"method": "r²SCAN", "program": "our DFT code", "energy_above_hull_meV_per_atom": 9, "magnetic_order_without_4f_moments": "none"}, "notes_on_the_results": {"notes": ["The free electrons' plasma energy is 2.93 eV (2.6 across c and 3.6 along c). The plasmon is given for light polarised along c, where the crystal conducts best. That polarisation's ε₁ first rises through zero at 2.28 eV, but with an ε₂ of 9.0 that is too damped to count as a plasmon. The lowest zero that is sharp, or has little loss, is the plasmon at 18.56 eV.", "Up to 8 eV, the mean ε₂ of the transitions between bands has a local peak of 9.5 at 5.2 eV. For light polarised along c, the ε₂ of the transitions between bands is already over 1 at 0.3 eV, the lowest energy that is looked at, so no onset is given. A clear window, in which it stays under 1 just above the plasmon, is looked for only where the plasmon lies under 5 eV.", "At 633 nm, depending on the polarisation, it reflects 51% across c and 57% along c, a contrast of 6 points.", "Between 0.5 and 5 eV, a small sphere of it in water absorbs with its most prominent peak at 3.76 eV, where its cross-section for each volume is 40 μm² per μm³ and ε is 0.68 + 7.4i for the polarisation that absorbs most. The sphere's plasmon needs ε₁ near −3.5 and a small ε₂.", "From 6.69 eV to 7.43 eV, ε₁ is negative for one polarisation and positive for another, and that is the widest of several such stretches. But to count as hyperbolic it has to be larger in size than ε₂ in both, and no such range is 0.05 eV wide. Within that stretch it comes nearest at 7.03 eV, where ε is 0.37 + 7.4i across c and −0.34 + 6.8i along c."]}, "run_times": {"this_property": ["Our DFT code, r²SCAN single point with independent-particle optics (14 atoms, 300 k-points, 111 empty bands, k·p interpolation between the k-points): 44 min on 4 vCPUs (AMD EPYC)."]}}